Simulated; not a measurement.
{"formula": "C2H9N9O", "space_group": "P-1", "property": "band gap", "method": {"name": "HSE06, without phonons or spin–orbit coupling, but for the values that name the coupling", "program": "dft", "known_error": "In our tests on crystals of molecules or rare-gas atoms, HSE06's gap was 2 to 4.6 eV narrower than our G₀W₀'s and 3.8 narrower than one measured band gap, though 0.3 above one edge of absorption."}, "notes": ["Coordinates of k are in the reciprocal axes of the conventional cell."], "values": {"band_gap_eV": 5.55, "gap_type": "indirect", "valence_top_at": "zone-boundary point k = (0, 0.5, 0.5)", "conduction_bottom_at": "zone-boundary point k = (0.5, 0.5, 0)", "least_direct_gap_eV": 5.59, "least_direct_gap_at": "zone-boundary point k = (0.5, 0, 0.5)", "band_gap_with_spin_orbit_eV": 5.55}, "structure": {"cell": {"a": 6.58, "b": 6.541, "c": 9.128, "alpha": 72.51, "beta": 71.17, "gamma": 68.64}, "sites": [["C", "2i", 0.2178, 0.1406, 0.1415], ["C", "2i", 0.2666, 0.5016, 0.4657], ["H", "2i", 0.1059, 0.0912, 0.6597], ["H", "2i", 0.1405, 0.4175, 0.7045], ["H", "2i", 0.1707, 0.7592, 0.5747], ["H", "2i", 0.2987, 0.8156, 0.3684], ["H", "2i", 0.2877, 0.6107, 0.1273], ["H", "2i", 0.3453, 0.2725, 0.3311], ["H", "2i", 0.3719, 0.0407, 0.6563], ["H", "2i", 0.3794, 0.0759, 0.9055], ["H", "2i", 0.4405, 0.5012, 0.8717], ["O", "2i", 0.3776, 0.0645, 0.2106], ["N", "2i", 0.0031, 0.7658, 0.7976], ["N", "2i", 0.0338, 0.238, 0.9555], ["N", "2i", 0.1068, 0.7086, 0.9161], ["N", "2i", 0.205, 0.3621, 0.6013], ["N", "2i", 0.2396, 0.7115, 0.4683], ["N", "2i", 0.237, 0.1433, 0.988], ["N", "2i", 0.2472, 0.1371, 0.6], ["N", "2i", 0.3538, 0.425, 0.3322], ["N", "2i", 0.4038, 0.5762, 0.1896]], "relaxed_in": "r²SCAN+rVV10", "starting_structure": "a calculated one from the Materials Cloud three-dimensional crystals database, as copied in the data set Massive Atomic Diversity"}, "ground_state": {"method": "r²SCAN+rVV10", "program": "dft", "energy_above_hull_meV_per_atom": 208, "band_gap_eV": 4.46, "magnetic_order": "none"}, "notes_on_the_results": {"notes": ["Spin–orbit coupling doesn't change the gap in r²SCAN on this structure, and so is taken not to change HSE06's."]}, "run_times": {"this_property": ["HSE06 single point with band energies (42 atoms, 18 k-points, bands at 7 k-points): 28 s on 16 vCPUs (Intel Xeon).", "r²SCAN single point, 2 runs (42 atoms): 9 s (36 k-points) and 20 s (120 k-points) on 16 vCPUs (Intel Xeon).", "r²SCAN single point with band energies, 2 runs (42 atoms, 36 k-points): 8 s (bands at 67 k-points) and 12 s (bands at 131 k-points) on 16 vCPUs (AMD EPYC).", "r²SCAN+SOC single point with band energies (42 atoms, 36 k-points, with a search for the band edges over many further k-points): 30 s on 16 vCPUs (Intel Xeon).", "Together these used 29 vCPU-minutes.", "Of these, the runs added for a study of the band edges with spin–orbit coupling (methods run: r²SCAN, r²SCAN+SOC) used 21 vCPU-minutes.", "A calculation may also rest on runs that weren't added for it."]}}